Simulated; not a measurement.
{"formula": "YPd4CuAl2", "space_group": "R-3m", "property": "orbital make-up of the electronic states", "method": {"name": "r²SCAN, with Löwdin's projections of the states", "program": "our DFT code", "known_error": "In our tests on 61 crystals, our DFT code and VASP agreed within 0.05 eV on a centre and 1 point on a share nine times in ten, but another choice of orbitals often changes a share by 10 to 60% of itself, and typically moves a centre by 0.1 eV, or by 0.3 for an early metal's d and 0.7 for a metal's p."}, "notes": ["Our DFT code projects the states on free atoms' orbitals, made orthogonal by Löwdin's method, and our own script averages over energy, so counts and shares are approximate.", "A shell's centre is the mean energy of the middle 80% of its filled states, over all its element's atoms, and its marks are the means around their 10% and 90% points. Its count includes its share of the bonds, so a formally empty shell has one too.", "Energies are from the Fermi level, and states are counted down to −12 eV, or −17 for Y 4d and Al 3p. A shell may have gaps between its marks, so its centre is a mean and needn't be a level. Weight in a distant band can pull a mark far out, and the centre too.", "Densities of states are of both spins, and are converged to about 5%, except beside narrow peaks and in dips. Those at the Fermi level are averaged over about 0.1 eV, so beside a steep edge they take in its tail.", "The rest of the states lies in shells that aren't named, such as most elements' outer s, or in no orbital, as between the atoms. Most metals' empty p shells aren't projected on, so their neighbours' counts and shares take in part of that weight.", "The d shell of Y is wide enough to take in part of the neighbours' states, so its weight in the filled states and at the Fermi level can be too high."], "values": {"filled_shells": {"Y 4d": {"electrons_per_atom": 1.8, "centre_eV": -2.52, "lower_mark_eV": -5.5, "upper_mark_eV": -0.3}, "Pd 4d": {"electrons_per_atom": 9.4, "centre_eV": -3.58, "lower_mark_eV": -5.2, "upper_mark_eV": -1.9}, "Cu 3d": {"electrons_per_atom": 9.7, "centre_eV": -2.69, "lower_mark_eV": -4.6, "upper_mark_eV": -1.7}, "Al 3p": {"electrons_per_atom": 2.2, "centre_eV": -3.42, "lower_mark_eV": -6.0, "upper_mark_eV": -0.4}}, "states_at_the_fermi_level_per_eV_per_atom": 0.49, "mean_states_per_eV_per_atom_in_ranges_from_the_fermi_level": {"−1.5 to 0 eV": 0.39, "−0.3 to 0 eV": 0.47, "0 to 0.3 eV": 0.48, "0 to 1.5 eV": 0.42}, "shares_at_the_fermi_level_percent": {"Al 3p": 27, "Pd 4d": 22, "Y 4d": 21, "Cu 3d": 5, "the rest": 25}, "states_at_the_fermi_level_per_eV_per_atom_of_its_element": {"Y 4d": 0.82, "Pd 4d": 0.22, "Cu 3d": 0.18, "Al 3p": 0.54}}, "structure": {"cell": {"a": 4.279, "c": 24.623}, "sites": [["Y", "3a", 0, 0, 0], ["Pd", "6c", 0, 0, 0.1289], ["Pd", "6c", 0, 0, 0.3992], ["Cu", "3b", 0, 0, 0.5], ["Al", "6c", 0, 0, 0.2362]], "relaxed_in": "r²SCAN", "starting_structure": "a calculated one from the Alexandria database"}, "ground_state": {"method": "r²SCAN", "program": "our DFT code", "energy_above_hull_meV_per_atom": 97, "magnetic_order": "none"}, "notes_on_the_results": {"notes": ["Within 1.5 eV of the Fermi level the density of states, per eV and atom and averaged over about 0.1 eV, is highest (0.49) at +0.15 eV. Within 1.5 eV of the Fermi level it is lowest (0.32) at −1.05 eV."]}, "run_times": {"this_property": ["Our DFT code, r²SCAN single point with density of states (8 atoms, 10×10×10 k-mesh, 18×18×18 k-mesh for the density of states): 45 s on 16 vCPUs (Intel Xeon)."]}}